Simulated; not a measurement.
{"title": "CH₄(g) + H* → CH₃* + H₂(g), at a surface C atom at a step's edge on H-covered 4H-SiC(0001) with bilayer steps", "sort": "exchange with a surface group", "process": "epitaxy on 4H-SiC from the vapour, or its doping, pretreatment or contamination", "equation": "CH₄(g) + H* → CH₃* + H₂(g)", "surface": "H-covered 4H-SiC(0001) with bilayer steps: the face that ends in Si, with a strip of the top bilayer, four zigzag chains wide, that runs along ⟨11-20⟩ and repeats every eight. The slab is two atomic layers thinner between the strips. The site is at the edge that ends in atoms with one dangling bond each. At the other edge, a top atom of Si is bonded to the lower terrace, and one of C bears two H. The terraces are far narrower than an off-axis wafer's, and only one of the polytype's two sorts of bilayer is on top. Each dangling bond bears H. The site is a surface C atom at a step's edge. In the equation, * marks a group on the surface.", "molecules": ["methane"], "series": [{"series": "exchange with a surface group, as the face changes (reaction: CH₄(g) + H* → CH₃* + H₂(g); crystal: 4H-SiC; cover of the other sites: H)", "what_changes": "the face", "here": "(0001) with bilayer steps, at a surface C atom at a step's edge"}, {"series": "exchange with a surface group, as the reaction changes (crystal: 4H-SiC; face: (0001) with bilayer steps; cover of the other sites: H; at a surface C atom at a step's edge)", "what_changes": "the reaction", "here": "CH₄(g) + H* → CH₃* + H₂(g)"}], "method": {"slab": "The slab has 6 atomic layers, and was built at the bulk's r²SCAN+rVV10 lattice constants. Its lowest two layers are held, as is the underside's ending of H. The top's reconstruction and cover were chosen, and weren't tested against others. For this record DFT relaxed all but the 96 held atoms of the slab's 224 (Si₈₀C₈₀H₆₄), in a periodic cell of 12.30 by 21.30 Å at 90° (2.62 nm²) that is 22.5 Å high.", "dft": "Plane-wave PAW DFT in our DFT code, with a cutoff of 510 eV (around which the plane waves fade out), the single k-point (0.25, 0.25), Gaussian smearing of 0.02 eV and a dipole correction. Each gas is one molecule in a box, at the same cutoff. Structures were converged on r²SCAN+rVV10's own forces, to 0.03 eV/Å unless a doubt says otherwise, by our optimiser, in which a learned potential only chooses the next point. Each energy is then a single point with a search for lower electronic states, magnetic ones included. The values in HSE06-D3(BJ), rev-vdW-DF2, RPBE and ωB97M-V are such single points on r²SCAN+rVV10's structures, and not those methods' own minima or saddles. RPBE has no dispersion term, so can put a state that dispersion binds, as it does a large adsorbed molecule, far too high.", "search": "Paths were searched with the potential PET-MAD (PET-MAD-S 1.6, learned from r²SCAN without spin), with D3(BJ) added. From 1 choice of reacting atoms it relaxed 284 poses with the bonds half made, tried to climb from 4 of them to saddles, and drove the bonds from 78 other starts, and found 1 path. One of the lowest paths was then tried in DFT. A path, or another reaction altogether, may exist.", "zero_point_terms": "They are harmonic, from the vibrations of 12 atoms at and around the reacting bonds, with all the others held. Each is for r²SCAN+rVV10's own states, and needn't suit a method whose value is between others.", "warnings": "The optimiser's points go through the program's interface for dynamics, which can warn of a trajectory's energy whenever the search jumps to an unrelated structure. A real change of electronic state at a given structure shows against its single point, and is then listed as a doubt."}, "known_errors": ["This sort of step hasn't been checked against measurements. Where 17 of our saddles' energies from the gas were set against experiments, mostly for small molecules on silicon and metals, r²SCAN+rVV10 was off by 0.38 eV on average (70% of their mean size), and too low in 16. On the same structures the error was 0.30 eV (55%) in rev-vdW-DF2, 0.28 eV (51%) in RPBE.", "In 94 random steps of this kind, a second search with two to four times the tries found a path more than 0.1 eV lower, or one with no barrier, in 6, where barriers averaged 1.0 eV. Six slower ones hadn't ended, and neither search can find a mechanism that wasn't among its routes.", "On our structures, mostly of non-metals, VASP's single points repeated 133 of r²SCAN+rVV10's barriers to 0.008 eV on average (1% of their mean size), and 159 reaction energies to 0.012 eV (1%). A finer k-mesh moved such values by under 0.01 eV on average (under 1%), and by 0.17 eV at most.", "Energies are electronic ones, extrapolated to no smearing, with no zero-point, thermal or entropy terms and no spin–orbit coupling. They hold for this slab and coverage, and the slab's size wasn't varied for this case."], "reacting_bonds": {"where_the_product's_search_began": "the two bonds swap partners", "bonds_to_form": ["C225–C30", "H226–H223"], "bonds_to_break": ["C225–H226", "C30–H223"]}, "outcome": "No path for this step was found, so the barrier is unknown. One search ended thus: “It reacted in another way first.” The product is the lowest that a separate search with the potential found, relaxed by DFT.", "values": [{"quantity": "barrier", "definition": "No path was found.", "eV": null}, {"quantity": "adsorption energy", "definition": "The energy of the adsorbed complex less that of the reactants apart. It's negative where the gas binds, before it reacts. Only places near the reacting sites were searched.", "eV": {"r²SCAN+rVV10": -0.14, "HSE06-D3(BJ)": -0.17, "rev-vdW-DF2": -0.14, "RPBE": 0.07, "ωB97M-V": -0.17}, "agreement": "The slab's 4 methods with dispersion agree on the sign, and span 0.03 eV, or 21% of r²SCAN+rVV10's value. RPBE, without dispersion, has the opposite sign to r²SCAN+rVV10.", "zero_point_term_to_add_eV": {"r²SCAN+rVV10": 0.03}}, {"quantity": "reaction energy", "definition": "The energy of the products apart less that of the reactants apart. It's negative where the step releases energy.", "eV": {"r²SCAN+rVV10": 1.23, "HSE06-D3(BJ)": 1.18, "rev-vdW-DF2": 1.1, "RPBE": 1.54, "ωB97M-V": 1.19}, "agreement": "The slab's 4 methods with dispersion agree on the sign, and span 0.13 eV, or 11% of r²SCAN+rVV10's value. RPBE, without dispersion, has the same sign as r²SCAN+rVV10.", "zero_point_term_to_add_eV": {"r²SCAN+rVV10": -0.18}}], "states": {"about": "All of these are r²SCAN+rVV10's, unless a key names another method. An atom's number is its place in the cell, and a bonded neighbour is any atom within about 1.3 times the sum of the covalent radii, which at a saddle can be a mere contact. Energies count from the surface before the step, with any arriving gas far away. Stiff vibrations are the harmonic ones above 1300 cm⁻¹, of the atoms around the reacting bonds alone. Bader's charges are left out where their basins were doubtful, and on a slab with covalent bonds between like atoms, where their signs can mislead. Löwdin's are on another scale, and are too positive by the electrons that their orbitals miss, as their mean shows. A slab's gap and edges are those of the whole thin slab at its k-points, surface states and underside included, so they aren't the material's own. Those points omit Γ, so they can overstate even the slab's gap, and serve only to compare states. Where a molecule has no bound empty level, its LUMO is a state of its box. The dipole is the whole cell's, and is positive where its positive end is on top.", "in_order": [{"state": "the surface before the step", "is": "a minimum", "lengths_Å": {"C30–H223": 1.1}, "stiff_vibrations_per_cm": [2171, 2179, 3015], "bonded_neighbours_Å": {"C30": "H223 1.10, Si15 1.87, Si14 1.87, Si46 1.88", "H223": "C30 1.10"}, "loewdin_charges_e": {"C30": -0.95, "H223": 0.21, "mean of all atoms": 0.04}, "gap_eV": {"r²SCAN+rVV10": 3.36, "HSE06-D3(BJ)": 3.98}, "band_edges_from_the_vacuum_eV": {"r²SCAN+rVV10": {"highest_filled": -5.94, "lowest_empty": -2.58}, "HSE06-D3(BJ)": {"highest_filled": -6.33, "lowest_empty": -2.34}}, "dipole_e_Å": -2.38}, {"state": "the arriving gas", "is": "a molecule of CH₄", "lengths_Å": {"C225–H226": 1.09}, "bonded_neighbours_Å": {"C225": "H227 1.09, H229 1.09, H228 1.09, H226 1.09", "H226": "C225 1.09"}, "loewdin_charges_e": {"C225": -0.65, "H226": 0.21, "mean of all atoms": 0.04}, "homo_lumo_gap_eV": {"r²SCAN+rVV10": 9.74, "HSE06-D3(BJ)": 10.18}}, {"state": "the adsorbed complex", "is": "a minimum off the path, the lowest that was found with the gas whole, which may lie at another site", "energy_eV": -0.14, "lengths_Å": {"C225–H226": 1.09, "C225–H223": 2.72, "H226–H223": 2.56}, "bonded_neighbours_Å": {"H223": "C30 1.10", "C225": "H229 1.09, H227 1.09, H226 1.09, H228 1.09", "H226": "C225 1.09"}, "loewdin_charges_e": {"H223": 0.21, "C225": -0.64, "H226": 0.2, "mean of all atoms": 0.04}, "gap_eV": {"r²SCAN+rVV10": 3.36, "HSE06-D3(BJ)": 3.98}, "dipole_e_Å": -2.35}, {"state": "the surface after the step", "is": "a minimum", "lengths_Å": {"C225–C30": 1.56}, "stiff_vibrations_per_cm": [1404, 1485, 1500, 2163, 2171, 3020, 3092, 3123], "bonded_neighbours_Å": {"C30": "C225 1.56, Si15 1.88, Si14 1.88, Si46 1.92", "C225": "H227 1.09, H229 1.09, H228 1.09, C30 1.56"}, "loewdin_charges_e": {"C30": -0.73, "C225": -0.44, "mean of all atoms": 0.04}, "gap_eV": {"r²SCAN+rVV10": 3.36, "HSE06-D3(BJ)": 3.98}, "band_edges_from_the_vacuum_eV": {"r²SCAN+rVV10": {"highest_filled": -5.92, "lowest_empty": -2.56}, "HSE06-D3(BJ)": {"highest_filled": -6.31, "lowest_empty": -2.32}}, "dipole_e_Å": -2.35}, {"state": "the leaving gas", "is": "a molecule of H₂", "lengths_Å": {"H226–H223": 0.74}, "stiff_vibrations_per_cm": [4428], "bonded_neighbours_Å": {"H223": "H226 0.74", "H226": "H223 0.74"}, "loewdin_charges_e": {"H223": 0.04, "H226": 0.04, "mean of all atoms": 0.04}, "homo_lumo_gap_eV": {"r²SCAN+rVV10": 10.91, "HSE06-D3(BJ)": 11.48}}]}, "structures": {"about": "Positions in Å of the reacting groups and the atoms that hold them, with the vacuum along +z. The slab is periodic in its plane, so two bonded atoms may be printed a cell apart. The minima and saddles are r²SCAN+rVV10's.", "the surface before the step": "Si14 3.07 8.77 12.75; Si15 6.15 8.77 12.75; C30 4.61 9.64 12.12; Si46 4.61 9.74 10.24; H223 4.61 10.65 12.54", "the surface after the step": "Si14 3.07 8.72 12.75; Si15 6.16 8.72 12.75; C30 4.62 9.65 12.21; Si46 4.61 9.77 10.30; C225 4.63 10.89 13.16; H227 3.79 11.57 12.98; H228 4.57 10.56 14.20; H229 5.54 11.49 13.06"}, "run_times": ["relaxations with the learned potential PET-MAD and D3(BJ) (224 atoms): 48 s on 8 vCPUs (AMD EPYC).", "search for the step's paths with the learned potential PET-MAD and D3(BJ), 2 runs (229 atoms): 12,723 to 36,511 s each on 16 vCPUs (AMD EPYC).", "search for the lowest product with the learned potential PET-MAD and D3(BJ) (229 atoms): 360 s on 16 vCPUs (Intel Xeon).", "r²SCAN+rVV10 relaxation in our DFT code, with the learned potential PET-MAD choosing the steps, 5 runs (224 to 229 atoms): 59 to 114 s each on 16 vCPUs (AMD EPYC, Intel Xeon).", "r²SCAN+rVV10 single point in our DFT code, with a search for lower electronic states, 5 runs (224 to 229 atoms): 127 to 245 s each on 16 vCPUs (AMD EPYC, Intel Xeon).", "r²SCAN+rVV10 relaxation of a molecule in our DFT code, with the learned potential PET-MAD choosing the steps, 2 runs (2 to 5 atoms): 22 to 30 s each on 8 vCPUs (AMD EPYC, Intel Xeon).", "r²SCAN+rVV10 single point of a molecule in our DFT code, with a search for lower electronic states, 2 runs (2 to 5 atoms): 24 to 26 s each on 8 vCPUs (AMD EPYC, Intel Xeon).", "rev-vdW-DF2 single point of a molecule in our DFT code, with a search for lower electronic states, 2 runs (2 to 5 atoms): 9 to 11 s each on 8 vCPUs (AMD EPYC).", "RPBE single point of a molecule in our DFT code, with a search for lower electronic states, 2 runs (2 to 5 atoms): 6 to 8 s each on 8 vCPUs (AMD EPYC).", "HSE06-D3(BJ) single point of a molecule in our DFT code, with a search for lower electronic states, 2 runs (2 to 5 atoms): 8 to 11 s each on 8 vCPUs (AMD EPYC).", "ωB97M-V single point of a molecule in our DFT code, with a search for lower electronic states, 2 runs (2 to 5 atoms): 26 to 28 s each on 8 vCPUs (AMD EPYC).", "rev-vdW-DF2 single point in our DFT code, with a search for lower electronic states, 5 runs (224 to 229 atoms): 73 to 340 s each on 16 vCPUs (AMD EPYC, Intel Xeon).", "RPBE single point in our DFT code, with a search for lower electronic states, 5 runs (224 to 229 atoms): 55 to 239 s each on 16 vCPUs (AMD EPYC, Intel Xeon).", "HSE06-D3(BJ) single point in our DFT code, with a search for lower electronic states, 3 runs (224 to 227 atoms): 23 to 30 s each on one H200.", "ωB97M-V single point in our DFT code, with a search for lower electronic states, 3 runs (224 to 227 atoms): 67 to 82 s each on one H200.", "r²SCAN+rVV10 force constants by finite differences in our DFT code, 5 runs (224 to 229 atoms): 519 to 2,258 s each on 16 vCPUs (AMD EPYC, Intel Xeon).", "r²SCAN+rVV10 force constants by finite differences in our DFT code, 2 runs (2 to 5 atoms): 19 to 51 s each on 8 vCPUs (AMD EPYC).", "r²SCAN+rVV10 search for saddles and their ends in our DFT code, with the learned potential PET-MAD choosing the steps (229 atoms): 5,371 s on 16 vCPUs (AMD EPYC).", "HSE06-D3(BJ) single point in our DFT code, with a search for lower electronic states, 2 runs (227 to 229 atoms): 26 to 32 s each on one H100.", "ωB97M-V single point in our DFT code, with a search for lower electronic states, 2 runs (227 to 229 atoms): 80 to 95 s each on one H100."]}